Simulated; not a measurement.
{"formula": "Cs2NaTlSb2", "space_group": "Ibam", "property": "spin–orbit splittings at the band edges", "method": {"name": "r²SCAN with spin–orbit coupling", "program": "dft", "known_error": "In our tests on 11 semiconductors with no atom heavier than tellurium, r²SCAN's split-off energies were typically 5% under the measured ones (in Carrier and Wei, arXiv:cond-mat/0403409), while its gaps are usually too narrow, and its spin splittings have had only one test against measurement (Sakano et al., arXiv:1205.3005)."}, "notes": ["The bands, and so the gap, were made self-consistent with spin–orbit coupling, with no atom moved.", "The crystal has an inversion, which with time reversal keeps every level twofold, so no band's spins are split.", "Coordinates of k are in the reciprocal axes of the conventional cell.", "The remaining notes are on the crystal's structure and ground state.", "The ground state's two gaps alone don't show whether spin–orbit coupling has inverted the bands.", "With spin–orbit coupling a gap in r²SCAN+rVV10 is usually too narrow, unless the bands are inverted, so it needn't be nearer the real one than the gap without."], "caution": "Some of these results are doubtful; see the notes after them.", "values": {"r²SCAN_gap_without_the_coupling_eV": 0.41, "r²SCAN_gap_with_the_coupling_eV": 0.28, "valence_top_at": "zone-boundary point k = (0, 1, 0)", "conduction_bottom_at": "Γ", "valence_spin_splitting_meV": 0, "valence_spin_splitting_coefficient_α_eV_Å": 0, "conduction_spin_splitting_meV": 0, "conduction_spin_splitting_coefficient_α_eV_Å": 0}, "structure": {"cell": {"a": 7.41, "b": 17.164, "c": 7.42}, "sites": [["Cs", "8j", 0.24, 0.1702, 0], ["Na", "4a", 0, 0, 0.25], ["Tl", "4b", 0.5, 0, 0.25], ["Sb", "8j", 0.2247, 0.4041, 0]], "relaxed_in": "r²SCAN+rVV10", "starting_structure": "a calculated one from the Open Quantum Materials Database"}, "ground_state": {"method": "r²SCAN+rVV10", "program": "dft", "energy_above_hull_meV_per_atom": 0, "magnetic_order": "none"}, "notes_on_the_results": {"notes": ["In so narrow a gap the coupling may have inverted the bands, which this calculation doesn't check.", "Without the coupling, neither edge is a threefold level that lies clear of the other bands, so no split-off energy is given.", "The remaining notes are on the crystal's structure and ground state.", "In r²SCAN+rVV10, a gap as narrow as this crystal's is often half the real one, or less."]}, "run_times": {"this_property": ["r²SCAN single point, 2 runs (12 atoms): 16 s (3×3×3 k-mesh) and 28 s (75 k-points) on 4 vCPUs (Intel Xeon).", "r²SCAN single point with band energies (12 atoms, 72 k-points, bands at 55 k-points): 21 s on 16 vCPUs (Intel Xeon).", "r²SCAN single point with band energies (12 atoms, 72 k-points, bands at 8 k-points): 32 s on 4 vCPUs (Intel Xeon).", "r²SCAN+SOC single point with band energies (12 atoms, 32 k-points, with a search for the band edges over many further k-points): 23 s on 16 vCPUs (Intel Xeon).", "Together these used 17 vCPU-minutes."]}}